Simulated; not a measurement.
{"formula": "AlF3", "space_group": "Cmcm", "property": "point defect", "of": {"defect": "Al vacancy", "site": ["Al", "4a", 0, 0, 0]}, "method": {"name": "r²SCAN supercell at one k-point, searched from several starting structures in PBEsol, corrected for its size, and set against HSE06's band edges", "program": "VASP 6.6.1, with our DFT code for the band edges and the permittivity, and pydefect 0.10.1 for the correction", "known_error": "This sort of defect wasn't checked systematically, but donors' levels deeper than 0.1 eV were 0.4 eV from measured ones on average, and anion vacancies' 0.6 eV; formation energies were 0.5 eV off for Schottky and Frenkel pairs, nearly all in halides, and a like calculation of neutral oxygen vacancies was 0.8 eV off."}, "notes": ["Each charge's spin was chosen at a k-point that splits degenerate levels, and in PBEsol unless another came close there, so a higher one may be the true one. Only the nearest neighbours are listed, so longer bonds may be left out.", "The remaining notes are on the crystal's structure and ground state.", "A real form can lie above another if it is made at high pressure or temperature. DFT can also misrank two forms, as r²SCAN puts rutile above anatase, and hcp Co above bcc.", "The gap of a halide in r²SCAN is typically 25 to 35% too narrow, by our tests."], "caution": "Some of these results are doubtful; see the notes after them.", "structure": {"cell": {"a": 6.927, "b": 11.936, "c": 7.083}, "sites": [["Al", "4a", 0, 0, 0], ["Al", "8d", 0.25, 0.25, 0], ["F", "4c", 0, 0.0274, 0.25], ["F", "8f", 0, 0.2861, 0.0355], ["F", "8g", 0.2223, 0.7269, 0.25], ["F", "16h", 0.1841, 0.1051, 0.5313]], "relaxed_in": "r²SCAN", "starting_structure": "a measured one from the Crystallography Open Database"}, "values": {"stable_charges": null, "transition_levels": null, "formation_energy_with_fermi_level_at_valence_band_top_eV": null, "formation_energy_with_fermi_level_in_mid_gap_eV": null}, "ground_state": {"method": "r²SCAN", "program": "our DFT code", "energy_above_hull_meV_per_atom": 8, "magnetic_order": "none"}, "notes_on_the_results": {"notes": ["Charges from +3 to −3 were calculated, in a supercell of 72 atoms whose images lie 9.9 Å apart. There, at one mean-value k-point, away from Γ, VASP relaxed 50 defect structures with PBEsol, and then, with r²SCAN, the best at each charge that the defect held. A relaxation stops, often at its first step in the second functional, once it is predicted to gain under 4 meV more in the first or 8 meV in the second, and that gain is counted. One that runs out of steps may have up to 50 meV left. The size correction (after Kumagai and Oba) uses a static permittivity of 4.1 to 4.3 by axis. Of two sites it is on the one that is lowest at a charge of −3, by 0.19 eV in PBEsol. Its other charges were started only there, and on another site its levels may differ.", "The band edges are HSE06's, by our DFT code, 10.3 eV apart. Aligned by the mean electrostatic potential, HSE06's valence-band top lies 1.17 eV below r²SCAN's, and its conduction-band bottom 0.16 eV above r²SCAN's, whose gap is 8.92 eV with the supercell's settings. Unless it is said below, a deep level stays put while those edges move, so its depth changes by that edge's shift.", "The defect's levels aren't settled, since at a charge of −1 a run didn't finish or didn't settle.", "The study goes on without counting those runs of the defect, so none of the numbers below is settled. As the Fermi level rises through the gap, the defect's charge goes from +2 to +1, then 0, then −2, then −3. (+2/+1) lies 0.15 eV above the valence-band top and 10.10 eV below the conduction-band bottom. (+1/0) lies 1.44 eV above the valence-band top and 8.82 eV below the conduction-band bottom. (0/−2) isn't settled: it comes out 2.90 eV above the valence-band top and 7.36 eV below the conduction-band bottom, but would move towards the trapped hole's level by as much as that one is too deep, divided by its change of charge. The crossing (0/−3) doesn't depend on that, and lies 4.24 eV above the valence-band top. (−2/−3) lies 6.93 eV above the valence-band top and 3.33 eV below the conduction-band bottom: its hole traps itself on a pair of F that were 2.87 Å apart. That comes from the closed shell's own orbital, counted from the band edge, which avoids the self-interaction that spreads such a carrier. This level moves with that edge, so HSE06's shift is no part of its depth.", "At a charge of −3, its 6 nearest F (at first 1.80 Å away) move about 0.2 Å outwards. At a charge of 0, with three unpaired electrons and 96% of the atoms' spin on six F, its 6 nearest F (at first 1.80 Å away) move by up to 0.2 Å outwards and 0.1 Å inwards. At a charge of +1, with four unpaired electrons and 93% of the atoms' spin on six F, its 6 nearest F (at first 1.80 Å away) move by up to 0.1 Å outwards and 0.4 Å inwards. At a charge of +2, with one unpaired electron and 77% of the atoms' spin on four F, one F atom nearby moves 1.3 Å, and then has 1 F at 1.41 Å, while one other F atom moves 1.0 Å. At a charge of −2 the defect has the trapped hole. It is shared by two F, which close from 2.87 to 1.97 Å and hold 50% and 47% of its orbital.", "Formation energy, not settled: 2.49 eV with the Fermi level in mid-gap (5.35 eV at the valence-band top and −11.10 eV at the conduction-band bottom), under the conditions of growth that favour the defect most, with a chemical potential, counted from the element at 0 K, of −12.18 eV for Al, in equilibrium with F₂ gas at 1000 K and 1 bar. Under the conditions that favour it least, it costs 12.18 eV more. Where the energy is below zero, the defect would form until it had moved the Fermi level.", "At a charge of −2 the defect can capture an electron from the conduction-band bottom, which frees 3.33 eV. Its luminescence isn't settled, since its levels aren't, so these numbers are only for information. The atoms then move, by 4.1 amu^½ Å in mass-weighted distance, and give 2.55 eV to phonons, so the emission peaks at 0.78 eV. Of that relaxation, 0.72 eV is the correction for the cell's size, mostly for the ions' polarisation beyond it. The motion and its forces are only those within the cell. By the forces that set off that motion, the phonons' mean energy is 75 meV, and so the Huang–Rhys factor is 34. That makes the band 1.03 eV wide at half its height in the cold, and 1.09 eV at 300 K. The two states' parabolas cross 0.06 eV up, which is the classical barrier to capture without light. Any error in HSE06's gap passes into these energies.", "At a charge of +1 and −1 at least one starting structure didn't settle, or rearranged the whole cell, and is left out. At a charge of −1 or above, the vacancy's holes can bond the anions around it in many ways. So further starting structures brought those anions together, or moved one towards the empty site. The most promising new structures, if any, were also relaxed in r²SCAN, and count where it finds them clearly lower. A still lower one isn't ruled out. That near the valence-band top, and at so high a charge, (+2/+1) may not lie in the gap at all, given the error of the correction for the cell's size.", "The remaining notes are on the crystal's structure and ground state.", "The crystal lies 8 meV per atom above another structure of this formula, a measured one (COD 1000467) in space group R-3c."]}, "run_times": {"this_property": ["Our DFT code, r²SCAN single point (24 atoms, 36 k-points): 9 s on 4 vCPUs (AMD EPYC).", "Our DFT code, HSE06 single point with band energies (24 atoms, 3×3×3 k-mesh, bands at 1 k-point): 30 s on 16 vCPUs (AMD EPYC).", "Our DFT code, r²SCAN single point with band energies (24 atoms, 84 k-points, bands at 4 k-points): 16 s on 4 vCPUs (AMD EPYC).", "Our DFT code, r²SCAN DFPT Γ-point phonons, permittivity and Born charges with their ground state (24 atoms, 36 k-points, further k-points of its own for the field's response): 34 s on 16 vCPUs (AMD EPYC).", "pydefect, finite-size charge corrections, 53 runs: 2 to 3 s each on 4 vCPUs, summing to 2.0 min.", "Its runs, timed or not, include those on the perfect crystal, and any on an element, but not those behind its hull of competing phases."]}}